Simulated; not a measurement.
{"material": "Mo(110) on TaN(10−11) (ε-TaN structure)", "family": "metal films on conducting carbides and nitrides", "design": {"metal": "Mo(110)", "substrate": "epsilon-TaN(10-11)"}, "interface": "Mo(110) on TaN(10−11) (ε-TaN structure)", "metal_structure": "bcc", "model": "A clean film on a clean face, at 0 K. It is strained to a common cell with at least six of its atoms to a layer, and never to a smaller one or a multiple of that, even where the two lattices match, so it usually meets the face at many different sites. The work of adhesion is the work to part them, or twice the metal's surface energy if that is less. The contact angle follows from it by the Young–Dupré equation.", "method": "r²SCAN+rVV10 with PAW at 450 eV, in the DFT code. The learned potential PET-MAD searched for the face's reconstruction and the film's placing, and DFT relaxed the lowest that it found, with the ceramic's lower half held and the film's outer layers rigid. There is no dipole correction. Each material's crystal and surface energy, and an insulator's band edges, were calculated once beforehand, and aren't among this design's timed runs.", "check_against_measurements": {"summary": "The work of adhesion was compared with published wetting, mostly read at second hand (Samsonov 1980, Xiao 1996, Nicholas 1998, Frage 2002, and others). Nearly all is of liquid drops, whose works were divided by 0.78, the median ratio of the liquids' measured tensions to the calculated surface energies. Only six pairs on these crystals were scored, too few for a verdict. Changes between Ag, Cu, Co and Ni on TiN were 0.89 J/m² off, against 1.68 for predicting none. The one change of substrate was 2.7 J/m² off, against a single doubtful angle for Co on ZrN, so the least change is supported only for a change of metal. On TiN and TiC, Ag, Cu, Co and Sn came out 0.5 to 1.2 J/m² too high. Pairs that reacted in the laboratory or were disputed were left out, though some are allowed here, such as Co on TiC. The angle was not scored, and the height is unchecked. Those six are all on the rock salt structure. Two that were found later, Cu on Mo₂C and Ag on Ti₂SnC, were missed by 0.1 and 0.2 J/m². The second was calculated to wet fully, so its value is just twice silver's surface energy. The other structures are unchecked, as are films of Sb, Bi and compounds.", "properties": {"work of adhesion": {"bar": "missed, with an error in a change of 1.30 J/m² where at most 0.45 was allowed, on 4 independent changes where 8 were needed", "least_change_taken_as_resolved": "1.5 J/m²"}}}, "work_of_adhesion_J_per_m2": 4.1, "work_to_part_J_per_m2": 4.1, "work_to_part_before_sides_relax_J_per_m2": 4.85, "work_to_part_by_PET_MAD_J_per_m2": 3.49, "given_back_as_sides_relax_J_per_m2": {"film": 0.34, "ceramic": 0.41}, "contact_angle_degrees": 78, "metal_surface_energy_J_per_m2": 3.37, "ceramic_surface_energy_mean_of_both_faces_J_per_m2": 2.94, "first_layer_above_highest_ceramic_atom_angstrom": 1.49, "first_layer_to_nearest_ceramic_atom": {"Mo–N": {"least_angstrom": 1.95, "mean_angstrom": 2.59, "film_atoms": 12, "film_atoms_near_the_least": 6, "near_means_within_angstrom": 0.35}, "Mo–Ta": {"least_angstrom": 2.55, "mean_angstrom": 2.82, "film_atoms": 12, "film_atoms_near_the_least": 9, "near_means_within_angstrom": 0.35}}, "in_the_top_angstrom_of_a_cell_of_the_bare_face": "2 N and 2 Ta", "area_angstrom2": 83.3, "film_principal_strains": [0.0042, -0.0107], "angle_as_laid_between_film_shortest_in_plane_bond_and_face_shortest_repeat_degrees": 29.4, "k_mesh": [5, 2, 1], "crystals": ["TaN is indexed in P-62m, with a = 5.189 Å, c = 2.904 Å, as DFT relaxed it. It started from the Crystallography Open Database's entry 2106407, which PET-MAD relaxed first."], "structure_relaxed_by_PET_MAD": {"cell_angstrom": [[-2.264, 4.669, 0.0], [-15.575, -4.669, 0.0], [0.0, 0.0, 28.508]], "elements": ["N", "N", "N", "Ta", "Ta", "Ta", "Ta", "Ta", "Ta", "N", "N", "N", "Ta", "Ta", "Ta", "N", "N", "N", "N", "N", "N", "Ta", "Ta", "Ta", "Ta", "Ta", "Ta", "N", "N", "N", "Ta", "Ta", "Ta", "N", "N", "N", "N", "N", "N", "Ta", "Ta", "Ta", "Ta", "Ta", "Ta", "N", "N", "N", "Ta", "Ta", "Ta", "N", "N", "N", "N", "N", "N", "Ta", "Ta", "Ta", "Ta", "Ta", "Ta", "N", "N", "N", "Ta", "Ta", "Ta", "N", "N", "N", "Mo", "Mo", "Mo", "Mo", "Mo", "Mo", "Mo", "Mo", "Mo", "Mo", "Mo", "Mo", "Mo", "Mo", "Mo", "Mo", "Mo", "Mo", "Mo", "Mo", "Mo", "Mo", "Mo", "Mo", "Mo", "Mo", "Mo", "Mo", "Mo", "Mo", "Mo", "Mo", "Mo", "Mo", "Mo", "Mo", "Mo", "Mo", "Mo", "Mo", "Mo", "Mo", "Mo", "Mo", "Mo", "Mo", "Mo", "Mo"], "positions_angstrom": [[-6.091, 1.719, 5.5], [-12.038, 1.719, 5.5], [-15.72, -2.95, 5.5], [-2.03, 1.857, 6.058], [-7.976, 1.857, 6.058], [-11.659, -2.812, 6.058], [-5.187, 3.248, 6.386], [-8.869, -1.421, 6.386], [-14.816, -1.421, 6.386], [-3.667, 0.445, 6.328], [-9.614, 0.445, 6.328], [-15.56, 0.445, 6.328], [-5.731, 0.069, 6.712], [-11.678, 0.069, 6.712], [-15.36, -4.6, 6.712], [-3.363, 3.021, 7.314], [-7.045, -1.648, 7.314], [-12.992, -1.648, 7.314], [-1.449, 1.048, 7.854], [-7.396, 1.048, 7.854], [-13.342, 1.048, 7.854], [-3.547, 1.164, 8.384], [-9.494, 1.164, 8.384], [-13.176, -3.505, 8.384], [-6.516, 2.621, 8.793], [-10.199, -2.048, 8.793], [-16.145, -2.048, 8.793], [-5.149, -0.227, 8.791], [-11.096, -0.227, 8.791], [-17.042, -0.227, 8.791], [-3.542, 4.046, 9.193], [-7.224, -0.623, 9.193], [-13.171, -0.623, 9.193], [-4.741, 2.336, 9.752], [-8.424, -2.334, 9.752], [-14.37, -2.334, 9.752], [-2.869, 0.35, 10.291], [-8.813, 0.387, 10.3], [-14.759, 0.387, 10.295], [-4.959, 0.452, 10.845], [-10.916, 0.499, 10.852], [-14.59, -4.187, 10.842], [-1.983, 1.901, 11.236], [-7.925, 1.919, 11.283], [-11.628, -2.729, 11.275], [-2.855, 3.715, 11.241], [-6.558, -0.942, 11.266], [-12.507, -0.912, 11.248], [-4.949, 3.323, 11.643], [-8.652, -1.275, 11.658], [-14.594, -1.29, 11.652], [-6.146, 1.604, 12.203], [-12.114, 1.688, 12.193], [-15.79, -3.016, 12.16], [-4.294, -0.36, 12.73], [-10.242, -0.219, 12.742], [-16.166, -0.246, 12.751], [-2.726, 4.403, 13.286], [-6.392, -0.265, 13.356], [-12.389, -0.182, 13.31], [-3.437, 1.169, 13.782], [-9.317, 1.315, 13.805], [-13.028, -3.354, 13.796], [-4.259, 3.004, 13.676], [-8.028, -1.551, 13.72], [-13.96, -1.593, 13.691], [-6.326, 2.644, 14.068], [-10.132, -1.906, 14.024], [-16.075, -1.964, 14.043], [-1.567, 1.006, 14.372], [-7.464, 0.964, 14.75], [-13.42, 0.987, 14.801], [-10.388, 3.829, 15.864], [-8.191, 2.348, 16.301], [-8.172, 5.562, 16.308], [-12.631, 2.218, 16.517], [-12.672, 5.364, 16.286], [-17.02, 2.412, 16.439], [-14.866, 0.795, 16.429], [-14.816, 3.939, 16.16], [-19.321, 0.986, 16.324], [-17.04, -0.603, 16.335], [-21.616, -0.555, 16.368], [-21.65, 2.631, 16.244], [-10.442, 5.513, 18.509], [-8.239, 3.992, 18.503], [-5.973, 2.432, 18.517], [-12.627, 3.951, 18.52], [-10.38, 2.415, 18.487], [-17.096, 3.958, 18.568], [-14.863, 2.394, 18.585], [-12.606, 0.802, 18.597], [-19.351, 2.46, 18.53], [-17.11, 0.871, 18.565], [-21.558, 0.913, 18.512], [-19.328, -0.673, 18.512], [-10.426, 3.971, 20.785], [-8.184, 2.415, 20.785], [-8.207, 5.527, 20.785], [-12.644, 2.415, 20.785], [-12.667, 5.527, 20.785], [-17.104, 2.415, 20.785], [-14.863, 0.858, 20.785], [-14.885, 3.971, 20.785], [-19.322, 0.858, 20.785], [-17.081, -0.698, 20.785], [-21.541, -0.698, 20.785], [-21.564, 2.415, 20.785], [-10.437, 5.527, 23.008], [-8.196, 3.971, 23.008], [-5.954, 2.415, 23.008], [-12.655, 3.971, 23.008], [-10.414, 2.415, 23.008], [-17.115, 3.971, 23.008], [-14.874, 2.415, 23.008], [-12.633, 0.858, 23.008], [-19.334, 2.415, 23.008], [-17.092, 0.858, 23.008], [-21.552, 0.858, 23.008], [-19.311, -0.698, 23.008]]}, "structure_relaxed_by_DFT": {"cell_angstrom": [[-2.264, 4.669, 0.0], [-15.575, -4.669, 0.0], [0.0, 0.0, 28.508]], "elements": ["N", "N", "N", "Ta", "Ta", "Ta", "Ta", "Ta", "Ta", "N", "N", "N", "Ta", "Ta", "Ta", "N", "N", "N", "N", "N", "N", "Ta", "Ta", "Ta", "Ta", "Ta", "Ta", "N", "N", "N", "Ta", "Ta", "Ta", "N", "N", "N", "N", "N", "N", "Ta", "Ta", "Ta", "Ta", "Ta", "Ta", "N", "N", "N", "Ta", "Ta", "Ta", "N", "N", "N", "N", "N", "N", "Ta", "Ta", "Ta", "Ta", "Ta", "Ta", "N", "N", "N", "Ta", "Ta", "Ta", "N", "N", "N", "Mo", "Mo", "Mo", "Mo", "Mo", "Mo", "Mo", "Mo", "Mo", "Mo", "Mo", "Mo", "Mo", "Mo", "Mo", "Mo", "Mo", "Mo", "Mo", "Mo", "Mo", "Mo", "Mo", "Mo", "Mo", "Mo", "Mo", "Mo", "Mo", "Mo", "Mo", "Mo", "Mo", "Mo", "Mo", "Mo", "Mo", "Mo", "Mo", "Mo", "Mo", "Mo", "Mo", "Mo", "Mo", "Mo", "Mo", "Mo"], "positions_angstrom": [[-6.091, 1.719, 5.5], [-12.038, 1.719, 5.5], [-15.72, -2.95, 5.5], [-2.03, 1.857, 6.058], [-7.976, 1.857, 6.058], [-11.659, -2.812, 6.058], [-5.187, 3.248, 6.386], [-8.869, -1.421, 6.386], [-14.816, -1.421, 6.386], [-3.667, 0.445, 6.328], [-9.614, 0.445, 6.328], [-15.56, 0.445, 6.328], [-5.731, 0.069, 6.712], [-11.678, 0.069, 6.712], [-15.36, -4.6, 6.712], [-3.363, 3.021, 7.314], [-7.045, -1.648, 7.314], [-12.992, -1.648, 7.314], [-1.449, 1.048, 7.854], [-7.396, 1.048, 7.854], [-13.342, 1.048, 7.854], [-3.547, 1.164, 8.384], [-9.494, 1.164, 8.384], [-13.176, -3.505, 8.384], [-6.516, 2.621, 8.793], [-10.199, -2.048, 8.793], [-16.145, -2.048, 8.793], [-5.149, -0.227, 8.791], [-11.096, -0.227, 8.791], [-17.042, -0.227, 8.791], [-3.542, 4.046, 9.193], [-7.224, -0.623, 9.193], [-13.171, -0.623, 9.193], [-4.741, 2.336, 9.752], [-8.424, -2.334, 9.752], [-14.37, -2.334, 9.752], [-2.876, 0.34, 10.277], [-8.819, 0.374, 10.284], [-14.765, 0.377, 10.281], [-4.958, 0.454, 10.834], [-10.918, 0.494, 10.833], [-14.594, -4.189, 10.825], [-1.983, 1.899, 11.213], [-7.927, 1.917, 11.256], [-11.624, -2.731, 11.248], [-2.87, 3.724, 11.222], [-6.565, -0.932, 11.245], [-12.514, -0.907, 11.232], [-4.952, 3.325, 11.645], [-8.657, -1.278, 11.643], [-14.599, -1.29, 11.639], [-6.141, 1.596, 12.19], [-12.108, 1.675, 12.177], [-15.782, -3.027, 12.142], [-4.305, -0.374, 12.711], [-10.254, -0.24, 12.715], [-16.167, -0.25, 12.705], [-2.726, 4.399, 13.26], [-6.401, -0.264, 13.332], [-12.38, -0.178, 13.298], [-3.423, 1.16, 13.732], [-9.329, 1.311, 13.74], [-13.038, -3.356, 13.745], [-4.243, 3.0, 13.68], [-8.022, -1.554, 13.689], [-13.952, -1.582, 13.652], [-6.325, 2.644, 14.051], [-10.118, -1.918, 14.005], [-16.079, -1.95, 14.011], [-1.545, 1.012, 14.322], [-7.482, 0.97, 14.718], [-13.426, 0.976, 14.758], [-10.413, 3.883, 15.872], [-8.234, 2.386, 16.24], [-8.184, 5.557, 16.266], [-12.668, 2.217, 16.482], [-12.716, 5.337, 16.193], [-17.022, 2.382, 16.39], [-14.901, 0.767, 16.371], [-14.838, 3.909, 16.125], [-19.365, 0.952, 16.268], [-17.068, -0.629, 16.277], [-21.615, -0.549, 16.328], [-21.661, 2.642, 16.186], [-10.466, 5.503, 18.451], [-8.257, 3.993, 18.457], [-5.999, 2.429, 18.466], [-12.648, 3.95, 18.472], [-10.418, 2.406, 18.429], [-17.11, 3.952, 18.526], [-14.868, 2.381, 18.537], [-12.632, 0.786, 18.538], [-19.373, 2.447, 18.498], [-17.128, 0.86, 18.503], [-21.576, 0.913, 18.473], [-19.354, -0.676, 18.478], [-10.446, 3.971, 20.715], [-8.205, 2.415, 20.715], [-8.228, 5.527, 20.715], [-12.665, 2.415, 20.715], [-12.688, 5.527, 20.715], [-17.125, 2.415, 20.715], [-14.883, 0.858, 20.715], [-14.906, 3.971, 20.715], [-19.343, 0.858, 20.715], [-17.102, -0.698, 20.715], [-21.562, -0.698, 20.715], [-21.584, 2.415, 20.715], [-10.458, 5.527, 22.937], [-8.216, 3.971, 22.937], [-5.975, 2.415, 22.937], [-12.676, 3.971, 22.937], [-10.435, 2.415, 22.937], [-17.136, 3.971, 22.937], [-14.895, 2.415, 22.937], [-12.653, 0.858, 22.937], [-19.354, 2.415, 22.937], [-17.113, 0.858, 22.937], [-21.573, 0.858, 22.937], [-19.332, -0.698, 22.937]]}, "notes_on_the_results": {"warnings": ["The ceramic's top, from which the height is taken, is at its highest N, and 0.23 Å above the bare face's. Of the atoms in its outer 1 Å, 2 of 6 N have risen by 0.19 to 0.23 Å, 1 of 6 Ta has risen by 0.10 Å and 1 of 6 N has sunk by 0.20 Å. The rest have kept their heights within 0.1 Å."]}, "run_times": ["search of a film's placings with PET-MAD (120 atoms): 86 s on 16 vCPUs (AMD EPYC).", "r²SCAN+rVV10 relaxation of a slab, 5 runs (48 to 120 atoms): 53 to 821 s each on 16 vCPUs (AMD EPYC, Intel Xeon)."]}